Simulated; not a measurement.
{"formula": "Ti6Au2ON", "space_group": "Fm-3m", "property": "magnetic ground state among collinear orders", "method": {"name": "r²SCAN", "program": "dft", "known_error": "On metals with no moment on V to Ni or in an f shell in our tests, it told rightly whether a magnet has a net moment or is an antiferromagnet in 4 of 7, gave moments to 7 of 18 that have no magnetic order, and made weak magnets' moments several times too large. Its competing phases and elements may have used any of our builds. Put on one zero, their energies agreed within 0.13 meV per atom in nine of ten, but about one magnetic run in fifty ended in another state."}, "notes": ["The moments are spins alone, and a site's is that within a sphere whose radius is about 0.4 of its atom's shortest bond.", "The values with spin–orbit coupling rest on a further run, with no atom moved and the spins started along c. All the others leave it out.", "The polarisation is averaged over about 0.1 eV.", "r²SCAN can give a metal moments that are too large, or that the real one lacks, and can choose the wrong order."], "caution": "Some of these results are doubtful; see the notes after them.", "values": {"magnetic_order": "ferromagnetic", "kind_of_order_is_decided_in_this_method": true, "net_moment_μB_per_formula_unit": 2.89, "magnetisation_T": 0.24, "site_moments_μB": {"Ti": 0.31, "Au": 0.03, "N": -0.04}, "spin_polarisation_at_fermi_level_percent": 27, "with_spin_orbit": {"sizes_of_spin_moments_μB": {"Ti": 0.35}, "net_spin_moment_μB_per_formula_unit": 3.27}, "without_it_on_the_same_k_points": {"sizes_of_spin_moments_μB": {"Ti": 0.35}, "net_spin_moment_μB_per_formula_unit": 3.27}, "list_of_orders": [{"order": "parallel spins", "energy_meV_per_magnetic_atom": 0}, {"order": "spins opposed in none of the Ti–Ti pairs at 2.88 Å, half at 2.94 Å, none at 4.08 Å, half at 4.12 Å and all at 4.15 Å", "energy_meV_per_magnetic_atom": 17.4}, {"order": "spins opposed in none of the Ti–Ti pairs at 2.88 Å, none at 2.94 Å, none at 4.08 Å, half at 4.12 Å and none at 4.15 Å (0.4 μB on only 2/3 of the Ti)", "energy_meV_per_magnetic_atom": 18.7}, {"order": "spins opposed in half of the Ti–Ti pairs at 2.88 Å, none at 2.94 Å, all at 4.08 Å, half at 4.12 Å and none at 4.15 Å", "energy_meV_per_magnetic_atom": 24}, {"order": "spins opposed in half of the Ti–Ti pairs at 2.88 Å, half at 2.94 Å, all at 4.08 Å, all at 4.12 Å and all at 4.15 Å", "energy_meV_per_magnetic_atom": 33}]}, "structure": {"cell": {"a": 8.233}, "sites": [["Ti", "24e", 0.2523, 0, 0], ["Au", "8c", 0.25, 0.25, 0.25], ["O", "4a", 0, 0, 0], ["N", "4b", 0.5, 0.5, 0.5]], "relaxed_in": "r²SCAN", "starting_structure": "a calculated one from the Alexandria database"}, "ground_state": {"method": "r²SCAN", "program": "dft", "energy_above_hull_meV_per_atom": 0}, "notes_on_the_results": {"notes": ["By their coarse meshes of k-points, the list's energies can be several meV off.", "The pairs that O or N bridges at over 140° are Ti–N–Ti at 4.08 Å (180°); and Ti–O–Ti at 4.15 Å (180°).", "This is the lowest state found from ten collinear starts. The list's distances and energies, per Ti, are from rougher runs with fewer k-points, on the structure relaxed from parallel spins. With the two compared states relaxed and with the full k-points, the best other state (spins opposed in none of the pairs at 2.88 Å, none at 2.94 Å, none at 4.08 Å, half at 4.12 Å and none at 4.15 Å) lies 13.5 meV per Ti higher. The list leaves out the state without moments, which lies at +37.", "The best other state, which lay at +18.7 meV per Ti in the rougher runs, has relaxed into a structure that differs from the ground state's by a strain of up to 1.5%. A start with parallel spins that is relaxed from there reaches no clearly lower form."]}}